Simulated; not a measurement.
{"formula": "Cu6Zn5In", "space_group": "Cmmm", "property": "electric field gradients and quadrupole couplings", "method": {"name": "r²SCAN", "program": "dft", "known_error": "In our tests on 74 crystals, 83 quadrupole couplings of various elements lay typically 10% from the measured ones, and within 25% four times in five, though small ones can be far off."}, "notes": ["The gradients are for atoms at rest. Vzz is the tensor's principal value of largest size. A coupling is the size of eQVzz/h, for the isotope's tabulated quadrupole moment Q (Stone, IAEA, INDC(NDS)-0833, 2021). A site's number counts its element's sites in the structure's order.", "Spin–orbit coupling is left out, which can move the gradients at and beside In. In our tests it moved some heavy elements' by next to nothing, and Bi's in Bi₂Se₃ by over half."], "caution": "Some of these results are doubtful; see the notes after them.", "structure": {"cell": {"a": 4.155, "b": 12.489, "c": 6.074}, "sites": [["Cu", "4k", 0, 0, 0.2298], ["Cu", "8n", 0, 0.3267, 0.2396], ["Zn", "2b", 0.5, 0, 0], ["Zn", "4i", 0, 0.1652, 0], ["Zn", "4j", 0, 0.1683, 0.5], ["In", "2c", 0.5, 0, 0.5]], "relaxed_in": "r²SCAN", "starting_structure": "a calculated one from the Alexandria database"}, "values": {"sites": {"Cu1": {"Vzz_1e21_V_per_m2": 0.22, "asymmetry": 0.57, "Vzz_axis": "along a", "isotope": "63Cu", "quadrupole_coupling_size_MHz": 1.18, "highest_NQR_line_MHz": 0.624}, "Cu2": {"Vzz_1e21_V_per_m2": 0.64, "asymmetry": 0.47, "Vzz_axis": "at 36° to its shortest bond (to Zn)", "isotope": "63Cu", "quadrupole_coupling_size_MHz": 3.39, "highest_NQR_line_MHz": 1.76}, "Zn1": {"Vzz_1e21_V_per_m2": -1.85, "asymmetry": 0.81, "isotope": "67Zn", "quadrupole_coupling_size_MHz": 5.45, "highest_NQR_line_MHz": 1.49}, "Zn2": {"Vzz_1e21_V_per_m2": -0.73, "asymmetry": 0.46, "isotope": "67Zn", "quadrupole_coupling_size_MHz": 2.17, "highest_NQR_line_MHz": 0.626}, "Zn3": {"Vzz_1e21_V_per_m2": -0.81, "asymmetry": 0.18, "isotope": "67Zn", "quadrupole_coupling_size_MHz": 2.4, "highest_NQR_line_MHz": 0.714}, "In": {"Vzz_1e21_V_per_m2": null}}}, "ground_state": {"method": "r²SCAN", "program": "dft", "energy_above_hull_meV_per_atom": 32, "magnetic_order": "none"}, "notes_on_the_results": {"notes": ["In 10²¹ V/m², Vzz comes out as +0.28 (asymmetry 0.08) at In. That isn't given as a value, since it changes much with the k-points.", "At Cu1, a coarser mesh of k-points changes the gradient by 18%.", "At Cu2, a coarser mesh of k-points changes the gradient by 14%.", "By Löwdin's projections, Cu1's d orbitals hold 9.81 electrons, and dxy + dx²−y² − (dxz + dyz)/2 − dz² is +0.01, with z along the axis of Vzz; Cu2's d orbitals hold 9.82 electrons, and dxy + dx²−y² − (dxz + dyz)/2 − dz² is +0.01, with z along the axis of Vzz. These counts move charge from anions to cations, so they compare only between sites with like neighbours, and to about 0.03 electron. A positive imbalance makes Vzz more positive, but uneven p orbitals, which aren't counted, often outweigh it.", "At Zn1, Zn2 and Zn3, a coarser mesh of k-points may change the gradient by up to a quarter, or by 0.04 × 10²¹ V/m² where it is small.", "Where the asymmetry is near 1, Vzz's sign and axis say little.", "The remaining notes are on the crystal's structure and ground state.", "The crystal's relaxation began in space group P2/m with 12 atoms in the primitive cell, and ended within 0.03 Å of the higher symmetry of space group Cmmm."]}, "run_times": {"this_property": ["r²SCAN single point with electric field gradients, 2 runs (12 atoms): 18 s (540 k-points) and 31 s (1,200 k-points) on 16 vCPUs (AMD EPYC).", "r²SCAN single point (12 atoms, 540 k-points): 22 s on 16 vCPUs (AMD EPYC).", "Together these used 19 vCPU-minutes."]}}